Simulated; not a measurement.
{"formula": "NiAl2O4", "space_group": "Imma", "property": "band gap", "method": {"name": "HSE06, without phonons or spin–orbit coupling", "program": "dft", "known_error": "In our tests on 44 magnetic insulators of 3d metals, HSE06 missed the measured gap, mostly an edge of absorption, by 0.7 eV on average, and was usually too wide."}, "notes": ["Whether the gap is direct is judged in the zone of the magnetic cell, which is twice as large as the crystal's primitive cell and folds its bands.", "Excitations within a partly filled d shell can absorb light far below this gap.", "The remaining notes are on the crystal's structure and ground state.", "r²SCAN+U can choose the wrong magnetic order, or give one to a crystal that really has none."], "caution": "The crystal's structure or ground state is in some doubt; see the notes after the results.", "values": {"band_gap_eV": 4.03, "gap_type": "direct", "least_direct_gap_eV": 4.03, "sizes_of_the_largest_moments_within_atomic_spheres_μB": {"Ni": 1.68}}, "measured": ["Measured on NiAl2O4 (spinel, Fd-3m): optical gap 3.34 eV (ceramic, 298 K, direct-transition plot, UV-Vis absorption)."], "structure": {"cell": {"a": 5.689, "b": 5.861, "c": 7.936}, "sites": [["Ni", "4e", 0, 0.25, 0.6344], ["Al", "4a", 0, 0, 0], ["Al", "4c", 0.25, 0.25, 0.25], ["O", "8h", 0, 0.0358, 0.2382], ["O", "8i", 0.2214, 0.25, 0.0096]], "relaxed_in": "r²SCAN+U (U = 2.4 eV on Ni)", "starting_structure": "a calculated one from the Materials Project"}, "ground_state": {"method": "r²SCAN+U", "program": "dft", "energy_above_hull_meV_per_atom": 60, "band_gap_eV": 2.99, "magnetic_order": "antiferromagnetic"}, "notes_on_the_results": {"notes": ["The remaining notes are on the crystal's structure and ground state.", "The crystal's relaxation began in space group Fd-3m with 14 atoms in the primitive cell, and didn't keep that symmetry.", "The crystal lies 60 meV per atom above another structure of this formula, one from OQMD in space group P4_122."]}, "run_times": {"this_property": ["HSE06 single point with band energies (28 atoms, 36 k-points, bands at 1 k-point, spin-polarised): 4.4 min on 16 vCPUs (AMD EPYC)."]}}